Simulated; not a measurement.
{"formula": "NaCeBr4", "space_group": "C2/m", "property": "magnetic ground state among collinear orders", "method": {"name": "r²SCAN+rVV10", "program": "dft", "known_error": "On compounds of Ce, Yb and the actinides in our tests, it told rightly whether a magnet has a net moment or is an antiferromagnet in 29 of 41, and gave moments to 30 of 43 that have no magnetic order. Its competing phases and elements may have used any of our builds. Put on one zero, their energies agreed within 0.13 meV per atom in nine of ten, but about one magnetic run in fifty ended in another state."}, "notes": ["The moments are spins alone, and a site's is that within a sphere whose radius is about 0.4 of its atom's shortest bond.", "r²SCAN leaves the 4f electron of trivalent Ce at the Fermi level, which can make an insulator a metal. A partly filled 4f shell has several states in r²SCAN, and a calculation can end in one that is up to 0.1 eV per atom above the lowest.", "The moment on Ce is the spin alone, without the orbital moment, which opposes the spin and is usually larger."], "caution": "Some of these results are doubtful; see the notes after them.", "values": {"magnetic_order": "ferromagnetic", "kind_of_order_is_decided_in_this_method": false, "net_moment_μB_per_formula_unit": 1.0, "magnetisation_T": 0.058, "site_moments_μB": {"Ce": 1.01}, "list_of_orders": [{"order": "spins opposed in all of the Ce–Ce pairs at 4.40 Å, half at 6.69 Å and none at 7.38 Å", "energy_meV_per_magnetic_atom": -177}, {"order": "spins opposed in none of the Ce–Ce pairs at 4.40 Å, all at 6.69 Å and none at 7.38 Å", "energy_meV_per_magnetic_atom": -120}, {"order": "spins opposed in none of the Ce–Ce pairs at 4.40 Å, none at 6.69 Å and all at 7.38 Å", "energy_meV_per_magnetic_atom": -56}, {"order": "spins opposed in none of the Ce–Ce pairs at 4.40 Å, all at 6.69 Å and all at 7.38 Å", "energy_meV_per_magnetic_atom": -29}, {"order": "parallel spins", "energy_meV_per_magnetic_atom": 0}]}, "structure": {"cell": {"a": 12.645, "b": 4.398, "c": 7.384, "beta": 101.06}, "sites": [["Na", "2a", 0, 0, 0], ["Ce", "2d", 0, 0.5, 0.5], ["Br", "4i", 0.1292, 0, 0.3854], ["Br", "4i", 0.378, 0, 0.1322]], "relaxed_in": "r²SCAN+rVV10", "starting_structure": "a calculated one from the Alexandria database"}, "ground_state": {"method": "r²SCAN+rVV10", "program": "dft", "energy_above_hull_meV_per_atom": 68}, "notes_on_the_results": {"notes": ["By their coarse meshes of k-points, the list's energies can be several meV off.", "The magnetic order is undecided, since the lowest states are too close to rank with confidence. One of them has opposed spins and no net moment, and the values are for another.", "This is the lowest state found from 11 collinear starts. The list's distances and energies, per Ce, are from rougher runs with fewer k-points, on the structure relaxed from parallel spins. With the full k-points, and relaxed only where that promised a gain, the best other state lies 0.1 meV per Ce higher. The list leaves out further states, from −0.2 up.", "The rougher runs and the final ones disagree by far more than their k-points explain, so they probably reached different fillings of the orbitals. So the differences from parallel spins in the list aren't couplings of the spins, and the order is in doubt.", "Beside the open 4f shell of trivalent Ce, the gap in r²SCAN+rVV10 usually opens at the 4f levels, and one of this size was typically a third of HSE06's in our tests."]}}